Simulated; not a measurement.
{"formula": "YNi4Zn8", "space_group": "I4/mmm", "property": "Bader charges", "method": {"name": "r²SCAN, with Bader's analysis of the density", "program": "our DFT code", "known_error": "In our tests on over 100 crystals, our DFT code's and VASP's mean charges of an element differed by 0.01 e in the median, and by about 0.3 e at most, in perchlorates, where our DFT code's match a calculation with all the electrons."}, "notes": ["Sites are numbered by element in the order of the structure's list, and are given only where an element's atoms differ by 0.05 e or more.", "A Bader charge is not an oxidation state: in a salt it's usually smaller, and in an alloy it also counts how the atoms share the space.", "Our own script averages the atoms' charges, and gives any maximum of the density on a bond between two like atoms of a non-metal or metalloid to those atoms.", "Electrons between the atoms, as in an electride, count as an atom's unless the density has a maximum there."], "structure": {"cell": {"a": 8.459, "c": 4.984}, "sites": [["Y", "2a", 0, 0, 0], ["Ni", "8f", 0.25, 0.25, 0.25], ["Zn", "8i", 0.3435, 0, 0], ["Zn", "8j", 0.2758, 0.5, 0]], "relaxed_in": "r²SCAN", "starting_structure": "a calculated one from the Open Quantum Materials Database"}, "values": {"mean_charges_e": {"Y": 1.7, "Ni": -0.44, "Zn": 0.01}, "charges_of_unlike_sites_e": {"Zn1": 0.05, "Zn2": -0.03}, "mean_basin_volumes_Å3": {"Y": 14.8, "Ni": 13.4, "Zn": 13.8}}, "ground_state": {"method": "r²SCAN", "program": "our DFT code", "energy_above_hull_meV_per_atom": 15, "magnetic_order": "none"}, "run_times": {"this_property": ["Our DFT code, r²SCAN single point with Bader charges (13 atoms, 500 k-points): 44 s on 4 vCPUs (AMD EPYC)."]}}